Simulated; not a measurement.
{"formula": "BaAl2Sb2O7", "space_group": "R32", "property": "point defect", "of": {"defect": "interstitial H"}, "method": {"name": "r²SCAN supercell at one k-point, searched from several starting structures in PBEsol, relaxed in VASP, given its energies by single points in our DFT code, corrected for its size, and set against HSE06's band edges", "program": "VASP 6.6.1 for the supercells' structures, with our DFT code for their energies, our DFT code for the band edges and the permittivity, and pydefect 0.10.1 for the correction", "known_error": "Hydrogen's levels were 0.07 eV from measured ones on average in eight semiconductors, though in wide gaps it came out deep where a shallow state is also seen; formation energies were 0.5 eV off for Schottky and Frenkel pairs, nearly all in halides, and a like calculation of neutral oxygen vacancies was 0.8 eV off. All those tests but the oxygen vacancies' had VASP's energies for the supercells, and not our DFT code's. The cells weren't relaxed again in our DFT code, which would usually change the energies only slightly. A capture's relaxation and emission peak are more sensitive to that."}, "notes": ["Charges from +1 to −1 were calculated, in a supercell of 48 atoms whose images lie 10.2 Å apart. There, at one mean-value k-point, away from Γ, VASP relaxed twelve defect structures with PBEsol, and then, with r²SCAN, the best at each charge that the defect held. A relaxation stops, often at its first step in the second functional, once it is predicted to gain under 4 meV more in the first or 8 meV in the second, and that gain is counted. One that runs out of steps may have up to 50 meV left. The size correction (after Kumagai and Oba) uses a static permittivity of 6.3 to 9.1 by axis.", "Only its likeliest places were calculated, so a lower one may have been missed. Only the nearest neighbours are listed, so longer bonds may be left out. HSE06 often makes so wide a gap too narrow, by a few tenths of an eV or, in the widest, by over 2 eV, so levels may lie further from one edge or both than is given, and one just inside the true gap may be missed. The edges' error also passes into the formation energies of charged states, and of those with a shallow or localised carrier.", "The remaining notes are on the crystal's structure and ground state.", "The gap in r²SCAN is typically 20 to 30% too narrow, by our tests."], "caution": "Some of these results are doubtful; see the notes after them.", "structure": {"cell": {"a": 5.461, "c": 24.014}, "sites": [["Ba", "3a", 0, 0, 0], ["Al", "6c", 0, 0, 0.4286], ["Sb", "6c", 0, 0, 0.2205], ["O", "3b", 0, 0, 0.5], ["O", "18f", -0.0001, 0.5899, 0.0691]], "relaxed_in": "r²SCAN", "starting_structure": "a calculated one from the Materials Project"}, "values": {"host_band_gap_eV": 4.44, "stable_charges": [1, -1], "further_charges_may_be_stable": true, "transition_levels": [{"charges": "+1/-1", "above_valence_band_eV": 3.16, "below_conduction_band_eV": 1.28}], "formation_energy_with_fermi_level_at_valence_band_top_eV": {"+1": -1.41, "0": 1.8, "-1": 4.92}, "formation_energy_with_fermi_level_in_mid_gap_eV": 0.82, "growth_for_these_energies": {"favours_the_defect": "most", "chemical_potentials_from_elements_at_0_K_eV": {"H": -0.71}, "in_equilibrium_with": ["H₂ gas at 1000 K and 1 bar"]}, "capture_of_a_carrier": {"charge_before": -1, "captures": "hole", "zero_phonon_line_eV": 3.12, "relaxation_energy_eV": 1.5, "mean_phonon_energy_meV": null, "huang_rhys_factor": null, "classical_barrier_to_nonradiative_capture_eV": null, "emission_peak_if_radiative_eV": 1.61, "emission_width_at_300_K_eV": 0.7}}, "ground_state": {"method": "r²SCAN", "program": "our DFT code", "energy_above_hull_meV_per_atom": 2, "magnetic_order": "none"}, "notes_on_the_results": {"notes": ["Aligned by the mean electrostatic potential, HSE06's valence-band top lies 0.46 eV below r²SCAN's, and its conduction-band bottom 0.22 eV above r²SCAN's, whose gap is 3.76 eV with the supercell's settings. These values leave out spin–orbit coupling, which hardly changes the ground state's gap. Unless it is said below, a deep level stays put while those edges move, so its depth changes by that edge's shift.", "The formation energies and levels are from single points in our DFT code with r²SCAN, at the same k-point, on the structures that VASP relaxed: the perfect cell's and the defect's at charges of +1, 0 and −1. The elements' energies are our DFT code's too, as the chemical potentials are. The structures, the spins, the orbitals that decide which states count and the relaxation that follows a capture are VASP's. So are r²SCAN's own gap and band edges above, and the energy by which the perfect crystal traps a carrier, which therefore compares only roughly with the energies here.", "The level (+1/−1) takes more than one electron at once, but there the charge 0 lies 0.05 eV higher, so near that a negative U isn't shown.", "At a charge of +1, it has 1 O at 1.04 Å. At a charge of −1, it has 2 Sb at 2.07 Å.", "At a charge of −1 the defect can capture a hole from the valence-band top, which frees 3.12 eV. The atoms then rearrange, by 11.3 amu^½ Å in mass-weighted distance, and give 1.50 eV to phonons, so the emission peaks at 1.61 eV. Of that relaxation, 0.32 eV is the correction for the cell's size, mostly for the ions' polarisation beyond it. The motion and its forces are only those within the cell. An atom moves by 1.5 Å or more, so that distance is too long if a like site lies nearer. By the forces that set off that motion, the phonons' mean energy is 32 meV, and so the Huang–Rhys factor is 47. That makes the band 0.52 eV wide at half its height in the cold, and 0.70 eV at 300 K. The two states' parabolas cross 0.43 eV up, which is the classical barrier to capture without light. Any error in HSE06's gap passes into these energies. This capture is at the level (0/−1), 3.12 eV above the valence-band top and 1.33 eV below the conduction-band bottom. That isn't among the levels above, since the state at a charge of 0 misses being stable by 0.05 eV where it comes nearest. In that state, with one unpaired electron and 56% of the atoms' spin on one Sb, it has 1 O at 1.00 Å. One pair of parabolas doesn't describe so long a move, so the phonons' energy, the Huang–Rhys factor and the barrier can't be trusted. The hole is taken from its band's edge, though by this method it first traps itself in this crystal, by 0.65 eV, which would lower the zero-phonon line by as much. In our tests in GaN, this method's emission peaks were 0.15 to 0.9 eV too low.", "H₂ is taken as no richer than at 1000 K and 1 bar, and all else is at 0 K. Steam and hydrogen's other gaseous compounds are counted only as solids at 0 K, so in a crystal that hydrogen reduces easily the true formation energy is higher. With the Fermi level less than 1.41 eV above the valence-band top its energy is below zero, so it would form until it had pushed the Fermi level back."]}, "run_times": {"this_property": ["Our DFT code, r²SCAN single point, 5 runs: from 8 s (12 atoms, 49 k-points) to 40 s (49 atoms, 1 k-point, spin-polarised) on 4 vCPUs, summing to 1.8 min.", "Our DFT code, HSE06 single point with band energies (12 atoms, 36 k-points, bands at 2 k-points): 34 s on 16 vCPUs (AMD EPYC).", "Our DFT code, r²SCAN single point with band energies (12 atoms, 108 k-points, bands at 4 k-points): 12 s on 4 vCPUs (AMD EPYC).", "Our DFT code, r²SCAN DFPT Γ-point phonons, permittivity and Born charges with their ground state (12 atoms, 49 k-points, further k-points of its own for the field's response): 14 s on 16 vCPUs (AMD EPYC).", "pydefect, finite-size charge corrections, 13 runs: 2 to 4 s each on 4 vCPUs, summing to 31 s.", "Its runs, timed or not, include those on the perfect crystal, and any on an element, but not those behind its hull of competing phases."]}}